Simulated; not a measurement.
{"formula": "Ag6V2O5(AsO4)2", "space_group": "C2/c", "property": "relaxed structure and formation energy", "method": {"name": "r²SCAN", "program": "dft", "known_error": "On oxides and halides in our tests, it missed measured formation enthalpies by 0.07 eV per atom and volumes by 1% on average. Its competing phases and elements may have used any of our builds. Put on one zero, their energies agreed within 0.13 meV per atom in nine of ten, but about one magnetic run in fifty ended in another state."}, "notes": ["The hull is built from a list of measured and predicted phases of these elements, in the same method. Most of those were relaxed by a learned potential and then loosely by DFT, which in a few left the potential's cell as it was.", "In our tests the cohesive energies of 22 transition metals missed by 0.4 eV per atom on average, and a compound carries its elements' errors in proportion.", "A label such as Ag1 counts that element's sites, in the structure's order.", "The formation energy is relative to fcc Ag, bcc V, black As (not its usual form) and O₂ molecules.", "Our list of phases has no other structure of this formula, so none was compared.", "r²SCAN puts Cu's and Ag's filled d levels too high, so such a compound's gap is typically 0.8 to 1.5 eV too narrow, and can close."], "values": {"formation_energy_eV_per_atom": -1.282, "energy_above_hull_meV_per_atom": 4, "cohesive_energy_eV_per_atom": 4.29, "band_gap_eV": 1.48, "gap_is_direct": true, "least_direct_gap_eV": 1.48, "density_g_per_cm3": 6.05, "volume_Å3_per_atom": 13.22, "magnetic_order": "none", "dimensions_of_bonding": 3, "is_polar": false, "nearest_neighbours_Å": {"V–O": 1.65, "As–O": 1.69, "Ag–O": 2.21}, "neighbours": {"Ag1": "5 O at 2.28 to 2.61 Å and 1 Ag at 2.92 Å [1 more O at 3.08 Å]", "Ag2": "7 O (2 at 2.21 to 2.24 and 5 at 2.55 to 2.97 Å, the nearest two 172° apart) and 2 Ag at 3.06 and 3.14 Å", "Ag3": "6 O at 2.41 to 2.76 Å and 3 Ag at 3.14 Å [AgO₆ trigonal prism; 1 more O at 3.22 Å]", "V": "5 O at 1.65 to 2.02 Å [distorted VO₅ trigonal bipyramid]", "As": "4 O (1 at 1.69 and 3 at 1.70 Å) [AsO₄ tetrahedron, angles 106 to 112°]", "O1": "2 V at 1.84 Å (125° apart) and 2 Ag at 2.61 Å", "O2": "1 As at 1.70 Å, 1 V at 2.02 Å (As–O–V 122°) and 1 Ag at 2.46 Å", "O3": "1 As at 1.70 Å, 1 V at 2.02 Å (As–O–V 126°) and 2 Ag at 2.49 and 2.76 Å", "O4": "1 V at 1.67 Å and 3 Ag (1 at 2.28, 1 at 2.41 and 1 at 2.92 Å)", "O5": "1 As at 1.69 Å and 3 Ag (1 at 2.24, 1 at 2.35 and 1 at 2.60 Å)", "O6": "1 V at 1.65 Å and 4 Ag at 2.49 to 2.97 Å", "O7": "1 As at 1.70 Å and 4 Ag (3 at 2.21 to 2.44 and 1 at 2.95 Å)"}, "shortest_distances_of_other_pairs_Å": {"V–V": 3.27, "Ag–V": 3.38}, "lowest_mixture_of_other_formulas": [{"formula": "Ag3AsO4", "space_group": "C2/c", "share_of_atoms": 0.58, "formation_energy_eV_per_atom": -0.757, "structure_is_by_analogy": true}, {"formula": "AgV3O8", "space_group": "P2_1/m", "share_of_atoms": 0.348, "formation_energy_eV_per_atom": -2.23, "structure_is_from": "Alexandria"}, {"formula": "AgAsO3", "space_group": "R-3", "share_of_atoms": 0.072, "formation_energy_eV_per_atom": -0.987, "structure_is_from": "the Materials Project"}], "energy_above_that_mixture_meV_per_atom": 4}, "structure": {"cell": {"a": 18.804, "b": 5.377, "c": 12.987, "beta": 112.18}, "sites": [["Ag", "8f", 0.0014, 0.0222, 0.3887], ["Ag", "8f", 0.2002, 0.019, 0.457], ["Ag", "8f", 0.2069, 0.0181, 0.2021], ["V", "8f", 0.0912, 0.465, 0.7704], ["As", "8f", 0.1203, 0.5003, 0.5386], ["O", "4e", 0, 0.3753, 0.25], ["O", "8f", 0.0676, 0.4118, 0.1136], ["O", "8f", 0.0881, 0.3419, 0.9159], ["O", "8f", 0.1028, 0.1706, 0.7386], ["O", "8f", 0.1154, 0.1886, 0.5193], ["O", "8f", 0.1741, 0.3873, 0.3245], ["O", "8f", 0.2119, 0.4017, 0.1084]], "relaxed_in": "r²SCAN", "before_relaxation": {"source": "a calculated one from the Materials Project", "space_group": "C2/c", "cell": {"a": 19.232, "b": 5.485, "c": 13.206, "beta": 113.26}, "sites": [["Ag", "8f", 0.0041, 0.0224, 0.3892], ["Ag", "8f", 0.198, 0.0036, 0.4579], ["Ag", "8f", 0.2055, 0.0177, 0.2058], ["V", "8f", 0.0914, 0.4736, 0.7747], ["As", "8f", 0.1222, 0.4998, 0.5445], ["O", "4e", 0, 0.3643, 0.25], ["O", "8f", 0.0721, 0.4019, 0.1212], ["O", "8f", 0.0851, 0.3488, 0.919], ["O", "8f", 0.1005, 0.1758, 0.744], ["O", "8f", 0.1179, 0.1868, 0.5289], ["O", "8f", 0.1758, 0.3874, 0.3375], ["O", "8f", 0.2142, 0.395, 0.1109]]}}, "notes_on_the_results": {"notes": ["DFT reaches this structure both by itself and after a learned potential has taken the relaxation's first steps. No distortion of lower symmetry was looked for, except any that an order of spins or orbitals brings, so the crystal may be unstable against one.", "Through its 5 O, Ag1 shares edges with 1 Ag and 1 V, and corners with 4 Ag (Ag–O–Ag 87 to 127°), 3 V and 3 As. Through its 7 O, Ag2 shares faces with 2 Ag, edges with 3 Ag, 1 V and 1 As, and corners with 5 Ag, 2 V and 2 As. Through its 6 O, Ag3 shares faces with 2 Ag, edges with 2 Ag, and corners with 6 Ag (Ag–O–Ag 102 to 137°), 3 V and 3 As. Through its 5 O, V shares edges with 2 Ag, and corners with 8 Ag, 1 V (V–O–V 125°) and 2 As. Through its 4 O, As shares an edge with 1 Ag, and corners with 8 Ag and 2 V.", "The relaxed crystal is itself among the listed phases, one from the Materials Project, and the Materials Project or the COD lists a sample in its space group.", "No moments survive from a start with parallel spins.", "The band gap is direct, at Γ. The conduction bands are as low at the zone-boundary point k = (1, 0, 0), to within 0.01 eV. Here k is in the reciprocal axes of the conventional cell."]}, "run_times": {"relaxation_and_ground_state": ["The learned potential PET-OMat, first guess at the structure, which DFT may not use (46 atoms): 14 s on 4 vCPUs (AMD EPYC).", "r²SCAN single point, 3 runs (46 atoms): from 24 s (20 k-points, spin-polarised) to 31 s (81 k-points) on 16 vCPUs (AMD EPYC), summing to 84 s.", "r²SCAN relaxation, 2 runs (46 atoms, 8 steps): 25 s (16 k-points) and 40 s (20 k-points) on 16 vCPUs (AMD EPYC).", "r²SCAN single point with band energies, 2 runs (46 atoms, 20 k-points): 20 s (bands at 11 k-points) and 42 s (bands at 61 k-points) on 16 vCPUs (AMD EPYC).", "Together these used 57 vCPU-minutes."]}}